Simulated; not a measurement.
{"subject": "Segregation of Cl in place of Al to the coincidence interface of NiAl(110) with O-terminated α-quartz SiO2(0001)", "series": ["Guests in place of Al at the coincidence interface of NiAl(110) with O-terminated α-quartz SiO2(0001), in which the guest changes", "Cl in place of Al at the interfaces of NiAl (CsCl type), in which the other material or the faces that meet changes"], "method": "Plane-wave PAW r²SCAN, at a cutoff of 540 eV, with no spin–orbit coupling, zero-point energy or entropy. The periodic cell has 320 sites and one guest for every 1.74 nm² of the interface, 8.6 Å from its images. Its size is fixed, and its second interface, whose atoms are held, is 12.1 Å away across the NiAl. The learned potential PET-MAD proposed forms at the interface from 118 starts. r²SCAN relaxed 8 of those forms, mostly the likeliest to be lowest. The perfect crystal, in a cell of 128 sites, was searched likewise. Throughout, the perfect crystal included, the guest replaces one Al atom. It may prefer another sort of site, which isn't compared here. A guest beside a vacancy wasn't tried, and a large one may lie lower there. Nor was it tried on the sites of the SiO2 or inside that, where it may lie lower. Relaxations ran to 0.015 eV/Å, looser than the program's default, on 2 k-points with a Gaussian smearing of 0.25 eV. Each energy is a single point on 14 k-points, at a smearing of 0.15 eV, with a search for lower electronic states, extrapolated to no smearing. In those the program solves a few k-points and interpolates to the rest, which isn't its default, and the search's trials take a coarser mesh. The other cells' meshes are about as dense. The other methods are such single points on r²SCAN's lowest structures, scaled to their own volume of NiAl: PBEsol (510 eV, lengths × 0.9993) and RPBE (510 eV, lengths × 1.0186). Neighbours are an element's atoms up to 1.25 times as far as its nearest. A segregation energy is a form's energy less that of the guest's lowest form in the perfect crystal, so a negative one means that the interface binds it. Whether the guest would dissolve or precipitate isn't tested.", "known_errors": "In our tests on 6 cases at interfaces, twice the area moved the lowest segregation energy by 0.04 eV on average (8% of the mean size, and at most 0.11 eV), and the change in the work of separation by 0.07 eV on average (8% of the mean size, and at most 0.18 eV). Harder searches on other potentials found a form over 0.05 eV lower, in the bulk or at the interface, in none of 20 random cases, and on the faces in 4 of 20. None of those tests had a compound wire or SiO2. ", "lab_check": "Too few measurements could be compared to pass or fail our segregation energies at interfaces. Against the only one, a loosely measured enthalpy at Al's interface with Al₂O₃, r²SCAN bound the guest too weakly, by 57% of the measured size.", "clean_interface": {"method": "r²SCAN", "surface_cells_of_wire_and_partner": [15, 8], "angle_between_their_shortest_lattice_vectors_deg": 30.0, "wire_strain_percent": 0, "partner_principal_strains_percent": [2.9, 0.8], "wire_thickness_A": 12.1, "partner_thickness_A": 10.9, "wire_atoms_in_a_full_layer": 30, "wire_atoms_added_at_the_interface": 4, "wires_outer_layers": [{"atoms": 5, "spacing_from_the_partners_first_layer_A": 0.46}, {"atoms": 29, "spacing_from_the_partners_first_layer_A": 2.39}], "pairs_across_the_interface": {"Al-O": {"shortest_A": 1.72, "within_2.24_A": {"pairs_per_nm2": 14.4, "mean_A": 1.88}}, "Al-Si": {"shortest_A": 2.82}, "Ni-O": {"shortest_A": 2.18, "within_2.28_A": {"pairs_per_nm2": 1.1, "mean_A": 2.21}}, "Ni-Si": {"shortest_A": 3.21}}, "work_of_separation_J_m2": 5.68, "parted_face": "The faces keep the interface's own arrangement or number of atoms, so they aren't both perfect.", "work_of_adhesion_against_a_perfect_face_J_m2": 5.0, "work_of_parting_one_layer_within_the_wire_J_m2": 3.37, "bonds_that_the_partners_bare_face_formed_A": {"O-O": [1.44, 1.61, 1.61, 1.61, 1.61, 1.62, 1.62]}, "partner": "Every layer of it has distorted, by 0.31 to 1.19 Å.", "found_by": "learned potentials' searches over translations and the number of the wire's formula units, with the lowest forms relaxed in r²SCAN. The orientation and termination were chosen, and the interface was kept sharp.", "antisites": "The clean interface already has Ni on sites of the crystal's Al (1.3 to 1.6 Å from the plane). Sites here are named by their atoms in the clean cell. So a guest or vacancy in such an atom's place is really on the other sublattice, and its binding includes that antisite's removal, while the other element in its place restores the crystal's order."}, "doubts": ["Some of these results are doubtful; see the notes after them."], "in_the_perfect_crystal": [{"form": "in place of Al", "r²SCAN": {"site_without_the_guest": {"neighbours": "8 Ni at a mean 2.48 Å and 6 Al at a mean 2.86 Å", "Voronoi_volume_A3": 11.7}, "guest_off_that_site_A": 0.49, "guest_to_neighbours_A": {"Ni": [2.34, 2.34, 2.34, 2.34, 2.87, 2.87, 2.87, 2.88], "Al": [2.5, 2.96, 2.96, 2.96, 2.96]}, "guest_Voronoi_volume_A3": 12.8, "largest_move_of_the_host_A": 0.13, "guest_Bader_charge_e": -0.73}}], "at_the_interface": [{"form": "in place of Al, 0.8 Å from the plane", "such_places_per_nm2": 0.57, "note": "The guest has moved to a site of the host's other element, or that element has taken its own, so this is more than one defect.", "r²SCAN": {"site_without_the_guest": {"neighbours": "8 Ni at a mean 2.49 Å and 5 Al at a mean 2.94 Å", "Voronoi_volume_A3": 13.0}, "guest_off_that_site_A": 2.45, "guest_to_neighbours_A": {"Ni": [2.19, 2.41], "Al": [2.38], "O": [2.88, 3.01, 3.03, 3.18, 3.41]}, "guest_Voronoi_volume_A3": 18.6, "largest_move_of_the_host_A": 2.22, "guest_Bader_charge_e": -0.73, "segregation_energy_eV": -4.68}}, {"form": "off its site, on the plane, with one Al site left empty 1.5 Å away", "such_places_per_nm2": 0.57, "r²SCAN": {"site_without_the_guest": {"neighbours": "1 O at a mean 1.97 Å and 5 Ni at a mean 2.50 Å", "Voronoi_volume_A3": 15.0}, "guest_off_that_site_A": 1.54, "guest_to_neighbours_A": {"Ni": [2.18, 2.27], "O": [2.94, 2.97, 3.06, 3.21, 3.25, 3.53, 3.61]}, "guest_Voronoi_volume_A3": 19.6, "largest_move_of_the_host_A": 0.63, "guest_Bader_charge_e": -0.55, "segregation_energy_eV": -4.17}}, {"form": "off its site, on the plane, with one Al site left empty 2.7 Å away", "such_places_per_nm2": 0.57, "r²SCAN": {"site_without_the_guest": {"neighbours": "2 O at a mean 1.96 Å and 5 Ni at a mean 2.61 Å", "Voronoi_volume_A3": 12.9}, "guest_off_that_site_A": 2.69, "guest_to_neighbours_A": {"Ni": [2.14, 2.19], "O": [2.77, 2.97, 2.98, 3.22, 3.23]}, "guest_Voronoi_volume_A3": 20.2, "largest_move_of_the_host_A": 0.89, "guest_Bader_charge_e": -0.55, "segregation_energy_eV": -4.14}}, {"form": "off its site, on the plane, with one Al site (the roomiest) left empty 1.7 Å away", "such_places_per_nm2": 0.57, "r²SCAN": {"site_without_the_guest": {"neighbours": "7 Ni at a mean 2.51 Å, 4 Al at a mean 2.99 Å and 2 O at a mean 3.17 Å", "Voronoi_volume_A3": 15.5}, "guest_off_that_site_A": 1.66, "guest_to_neighbours_A": {"Ni": [2.2, 2.21], "O": [2.94, 3.04, 3.14, 3.2, 3.21, 3.41, 3.46]}, "guest_Voronoi_volume_A3": 19.6, "largest_move_of_the_host_A": 0.24, "guest_Bader_charge_e": -0.58, "segregation_energy_eV": -3.93}}, {"form": "off its site, 0.3 Å from the plane, with one Al site left empty 1.5 Å away", "such_places_per_nm2": 0.57, "r²SCAN": {"site_without_the_guest": {"neighbours": "1 O at a mean 1.92 Å and 6 Ni at a mean 2.51 Å", "Voronoi_volume_A3": 13.6}, "guest_off_that_site_A": 1.5, "guest_to_neighbours_A": {"Al": [2.21], "Ni": [2.26, 2.37], "O": [2.85, 2.91, 3.07, 3.2, 3.21, 3.34], "Si": [3.03, 3.37, 3.5]}, "guest_Voronoi_volume_A3": 17.8, "largest_move_of_the_host_A": 0.38, "guest_Bader_charge_e": -0.75, "segregation_energy_eV": -3.87}}, {"form": "off its site, on the plane, with one Al site left empty 1.6 Å away", "such_places_per_nm2": 0.57, "r²SCAN": {"site_without_the_guest": {"neighbours": "3 O at a mean 1.84 Å and 1 Ni at a mean 2.31 Å", "Voronoi_volume_A3": 11.3}, "guest_off_that_site_A": 1.63, "guest_to_neighbours_A": {"Ni": [2.15], "Al": [2.38, 2.41], "O": [2.72, 2.74, 2.85, 2.85, 3.01, 3.15], "Si": [2.96, 3.2, 3.39]}, "guest_Voronoi_volume_A3": 16.0, "largest_move_of_the_host_A": 0.79, "guest_Bader_charge_e": -0.78, "segregation_energy_eV": -3.28}}, {"form": "in place of Al, 0.4 Å from the plane", "such_places_per_nm2": 0.57, "r²SCAN": {"site_without_the_guest": {"neighbours": "6 Ni at a mean 2.43 Å, 6 Al at a mean 2.97 Å and 5 O at a mean 3.57 Å", "Voronoi_volume_A3": 14.0}, "guest_off_that_site_A": 1.22, "guest_to_neighbours_A": {"Ni": [2.2, 2.28], "Al": [2.74, 2.8, 3.01, 3.08, 3.3], "O": [2.76, 2.89, 2.95, 3.07, 3.18]}, "guest_Voronoi_volume_A3": 16.3, "largest_move_of_the_host_A": 0.57, "guest_Bader_charge_e": -0.67, "segregation_energy_eV": -3.1}}], "lowest_form": {"segregation_energy_eV": {"r²SCAN": -4.17, "PBEsol": -3.44, "RPBE": -3.64}, "agreement": "The methods agree on the sign. In r²SCAN, PBEsol and RPBE the interface binds the guest. They span 0.73 eV, or 18% of the largest."}, "cohesion": {"method": "The cell is parted between its two materials by 13 Å of vacuum, with a dipole correction, and relaxed. The change in the work of separation is the guest's energy on the faces less that in its lowest form at the interface (Rice and Wang's measure), so a positive one strengthens it and a negative one embrittles it. This is ideal brittle parting, with no plasticity, and it matters only as far as the guest gathers there. r²SCAN relaxed 8 of the potential's forms on the faces. The two materials stay joined at the cell's second interface.", "lab_check": "This sort missed its lab check, of the sign of a guest's effect on adhesion. With the guest in the lowest form that counted on either face, r²SCAN (in some cases r²SCAN+rVV10) had the right sign in 12 of 13 cases where it lowers a measured adhesion, and in 6 of 11 where it raises one (3 of 11 before we found values on oxides' faces unsound, and stopped counting them). With the guest kept on the wire's face those were 9 of 13 and 9 of 11. Most of the measurements are loose, and a bare face can be far more reactive than a real one.", "doubts": ["The bare oxygen-rich face is far more reactive than a real one, and the lowest way of pairing its oxygens wasn't searched for.", "Some of these results are doubtful; see the notes after them."], "with_the_guest_on_the_face_of_the_wire": {"form": "in the outermost plane of the face of NiAl, with one Al site left empty 2.0 Å away", "r²SCAN": {"site_without_the_guest": {"neighbours": "2 Ni at a mean 2.33 Å and 2 Al at a mean 2.76 Å"}, "guest_off_that_site_A": 1.97, "guest_to_neighbours_A": {"Ni": [2.39], "Al": [2.47, 2.51]}, "largest_move_of_the_host_A": 0.14, "guest_Bader_charge_e": -0.81, "change_in_work_function_eV": 0.08, "segregation_energy_eV": -6.55}, "change_in_work_of_separation_eV_per_guest": {"r²SCAN": -2.38, "PBEsol": -2.52, "RPBE": -2.38}, "at_this_coverage": {"r²SCAN": {"J_m2": -0.22, "percent_of_the_clean_work": -3.9}}, "agreement": "The methods agree on the sign. In r²SCAN, PBEsol and RPBE it lowers the work of this parting, which may not be the easiest. They span 0.14 eV, or 6% of the largest."}, "with_the_guest_on_the_face_of_the_other_material": "No value is given. That parting may be the easier one.", "notes_on_the_results": {"doubts": ["A form on the faces that relaxed about 1.1 eV lower isn't counted, since in it the guest and another defect lie apart.", "In r²SCAN, PBEsol and RPBE, on the faces, the cell without the guest is magnetic, and the guest can change its moments.", "The clean NiAl parts more easily within itself, so this isn't where the joint would break, and its own atoms may also gain by staying on the other face.", "So its faces are metastable, and the value of a guest that disturbs them is unsure by up to about 1.0 eV."]}}, "structure": {"about": "The lowest form at the interface, relaxed in r²SCAN, in Å, from the guest outwards. The interface is normal to z.", "cell": [[8.591, 0.0, 0.0], [0.0, 20.248, 0.0], [-0.206, -1.118, 22.998]], "atoms": "Cl 0.00 0.00 0.00; Ni -1.19 -1.04 -1.50; Ni 1.53 -0.94 -1.40; O 2.16 1.97 0.35; O -0.15 -2.86 0.80; O 0.14 2.09 2.23; Al -2.68 1.18 -1.23; O 1.51 -1.40 2.46; O -2.39 -1.39 1.72; Al 2.79 1.28 -1.11; Al 0.16 -3.08 -1.06; Si 1.14 2.91 1.17; Al -1.97 -2.76 0.76; Al 0.20 -0.87 -3.36; O -2.42 1.23 2.27; O -3.58 0.39 0.12; Si 0.91 -2.85 2.06; Si -3.24 -0.04 1.66; Ni -1.24 1.12 -3.26; Si -1.09 1.54 3.16; Ni -1.29 3.17 -1.44; O 0.27 3.84 0.12; Ni 1.63 1.14 -3.31; O -0.85 0.15 3.99; Ni -2.69 -3.00 -1.40; Al -2.72 -0.88 -3.27; Al 3.08 -2.91 -1.25; Si 2.82 -0.97 3.33; Ni -4.17 -0.96 -1.33; Al 3.02 -0.88 -3.24; Al 0.20 3.11 -3.30; Ni -1.20 -2.89 -3.33; O 3.95 -0.29 2.42; Ni 1.59 -2.92 -3.27; O 2.09 -3.83 1.72; O 0.05 -3.45 3.30; O 2.09 3.88 2.10; O 2.38 0.13 4.42; O -2.29 -4.10 2.23; O -1.44 2.67 4.27; Al 0.34 5.14 -1.12; Al -2.63 3.15 -3.38; Si -1.38 -0.95 5.07; O -1.99 -2.33 4.39; Ni -1.30 -5.01 -1.43; Ni -4.20 1.19 -3.17; Ni -4.05 3.22 -1.57; Al 0.20 1.13 -5.30; Si -1.48 -3.70 3.70; Ni 1.73 -4.94 -1.51; Al 2.97 3.26 -3.28; Ni -1.26 -0.88 -5.30; O -2.79 4.75 0.54; Ni 1.67 -0.90 -5.29; O 3.36 -2.29 4.11; Al 2.34 -5.26 0.81; O 3.31 2.60 4.04; Al 0.16 -4.96 -3.30; Al -2.69 1.13 -5.26; Si 2.80 1.52 5.12; Ni -4.15 -2.87 -3.32; Al -2.73 5.26 -1.17; Al 0.22 -2.92 -5.31; Si 3.13 4.04 3.32; O -0.10 -1.37 5.96; Ni -1.19 5.14 -3.25; Al 3.06 1.15 -5.27; Ni 3.11 5.25 -1.66; Ni -1.22 3.13 -5.38; O 1.47 2.01 5.89; Ni 1.49 5.20 -3.46; Ni 1.62 3.16 -5.36; Al -2.72 -4.89 -3.27; O -2.57 -0.37 6.01; O 0.68 -6.48 0.78; Si -3.18 -5.50 1.72; O 4.15 -5.08 0.82; Al -2.69 -2.90 -5.31; Ni -4.16 -5.03 -1.32; Si -1.38 4.01 5.16; Al 3.11 -4.95 -3.37; Si -3.35 5.59 1.76; O -3.98 4.63 2.90; Ni -4.14 -0.89 -5.27; Al 3.04 -2.94 -5.33; O -1.21 5.28 4.18; O 1.64 6.60 1.14; O -2.31 -6.51 0.84; Si 3.11 -3.45 5.20; O -1.54 -4.98 4.65; Al 0.26 -6.95 -0.99; O 1.83 -3.13 6.12; O 2.53 5.08 4.40; O -1.97 6.64 2.19; O 2.89 -4.90 4.52; Ni -1.26 -4.90 -5.27; O 2.35 -6.48 2.46; Si 0.92 -2.09 6.96; O -0.08 4.07 6.11; Al 0.23 -0.90 -7.29; Ni -3.98 5.18 -3.48; Ni -4.12 3.17 -5.34; Ni -1.21 1.12 -7.27; O 3.99 1.30 6.17; Ni 1.62 -4.98 -5.31; Ni -1.29 7.21 -1.53; Ni 1.54 7.13 -1.71; Al 0.16 5.17 -5.47; Ni 1.69 1.12 -7.29; Al 3.06 6.94 0.16; Al -2.60 -7.08 -0.86; Si 0.89 3.09 6.94; Si -1.13 6.76 3.64; Ni -1.27 -6.97 -3.18; Al 3.00 -7.02 -1.41; Si 1.04 -7.46 2.03; O -3.75 -6.08 3.14; Al -2.71 -0.90 -7.27; O -2.76 4.17 6.01; Si -3.49 0.51 7.01; Ni 1.57 -6.98 -3.34; Ni -1.19 -2.91 -7.30; Al -1.61 7.77 0.70; Al -2.63 5.16 -5.46; O 1.86 -1.02 7.72; Al 3.09 -0.91 -7.33; Si 3.36 -6.23 3.75; O 0.34 7.32 3.30; Al 0.11 7.21 -3.54; Al 0.24 3.15 -7.43; Al 3.05 5.18 -5.44; Ni 1.63 -2.94 -7.39; Si 1.06 7.83 1.94; O 4.27 6.79 1.41; O -0.03 -7.54 3.23; O -4.15 -3.57 6.13; O -2.59 1.66 7.75; Ni -4.09 -4.94 -5.34; Al -2.62 7.19 -3.54; O -0.03 2.47 8.09; Ni -4.15 1.15 -7.28; Ni -4.07 7.23 -1.70; Al -2.69 3.15 -7.40; Al 3.04 7.17 -3.50; O 0.09 -2.94 8.07; Si -1.72 -6.26 5.63; Al 3.05 3.15 -7.46; O -0.76 0.07 8.64; Ni -4.03 -6.98 -3.23; O -0.06 8.62 1.05; Si 2.81 6.37 5.32; Al 0.14 -6.97 -5.31; O 2.14 3.80 7.67; Al 0.18 -4.95 -7.31; Si -1.24 1.58 8.62; Ni -4.13 -2.96 -7.37; Al -2.68 -6.96 -5.28; O 1.44 6.60 6.17; O -0.38 -6.40 6.56; O -4.22 -0.40 8.14; O 1.45 -8.91 1.63; Ni 1.60 7.21 -5.49; Al 0.32 9.14 -1.03; Ni -1.25 7.20 -5.60; Ni -1.23 5.15 -7.54; O -2.31 -4.05 7.95; Ni -1.14 -9.04 -1.44; Al -2.66 -4.95 -7.33; Ni 1.65 5.17 -7.51; O -1.97 -7.66 4.85; O -1.79 7.85 4.61; Si -3.60 -4.64 7.20; Ni 1.59 -9.03 -1.50; Al 3.09 -6.98 -5.31; Ni -1.29 -0.89 -9.18; Al 0.30 1.08 -9.25; O -3.07 -5.99 6.48; Si -1.22 -8.53 3.71; O 3.15 7.66 4.41; Al 3.05 -4.97 -7.37; Si 2.96 -0.76 8.89; Si -3.39 5.27 7.03; O 3.25 -7.51 4.68; O 2.28 8.90 2.25; Ni 1.75 -0.90 -9.30; O -2.17 -8.94 2.47; Al 0.17 -9.00 -3.39; Al -2.69 1.11 -9.18; O -2.66 9.22 0.83; Si -1.16 -3.51 8.91; Ni 2.94 9.11 -1.32; O 4.12 6.17 6.24; Al -2.85 9.26 -1.14; Al 0.22 -2.87 -9.42; Ni -1.25 9.25 -3.27; Ni -4.09 7.18 -5.50; Ni 1.57 9.20 -3.43; Al -2.69 -9.01 -3.26; Ni -1.22 3.10 -9.40; O -2.13 6.11 7.60; Al 3.08 1.10 -9.43; Ni -4.12 5.16 -7.49; Al -2.60 -2.91 -9.22; Ni -4.22 -8.99 -1.39; Al 2.59 -9.73 0.61; Al -0.60 -0.88 10.05; O 4.13 -9.16 1.22; O -1.80 -2.23 9.71; Al 3.05 -9.06 -3.36; O 2.46 0.45 9.87; Ni -1.29 -6.98 -7.31; Ni 1.61 -6.99 -7.32; Si 3.20 9.05 3.62; Ni 1.73 3.12 -9.67; O 3.78 -4.96 8.21; Al 3.04 -2.96 -9.40; Ni -4.08 -0.95 -9.43; Si 3.09 4.09 8.95; O -4.13 4.68 8.33; Al 0.21 7.17 -7.55; Si 0.64 -7.46 7.27; O -1.50 2.20 10.15; O 3.12 -2.08 9.81; O 1.28 -8.44 6.16; Ni -1.30 -9.00 -5.31; Ni 1.62 -8.97 -5.36; Ni -1.21 -4.91 -9.30; Si 0.90 7.79 7.13; Ni -4.10 9.20 -3.36; O 1.89 -6.74 8.02; Si -3.28 -9.96 1.92; O -3.89 9.44 3.19; Al 0.16 9.24 -5.41; Si -1.25 9.19 5.37; Si 2.71 -8.80 5.49; Ni 1.53 -4.94 -9.42; Al -2.71 7.17 -7.57; O 0.01 8.83 6.28; Al 0.21 5.14 -9.55; Al 3.06 7.19 -7.53; O -0.73 -9.93 4.34; Ni -4.14 3.13 -9.58; O 3.59 2.87 9.89; Ni -4.07 -6.98 -7.38; O -0.64 -4.61 9.96; Al -2.68 9.22 -5.38; Ni -1.21 1.01 -10.96; Si -1.28 6.47 8.92; Ni 0.20 -1.07 -11.05; Al 3.05 9.22 -5.41; O 0.00 7.32 8.38; Al -2.64 5.13 -9.52; O -0.62 5.31 9.86; Si 2.87 -5.98 9.04; Ni -4.08 -9.00 -5.32; Al 3.09 5.16 -9.51; O 2.50 -10.03 4.48; Ni -4.01 -4.96 -9.41; O 2.27 5.08 9.96; Ni 1.41 0.98 -11.34; Al 2.91 1.71 11.07; Al 0.15 -7.01 -9.24; Al 0.16 -9.02 -7.35; O 2.24 8.47 7.67; O 1.93 -5.32 10.23; Ni -1.40 -3.22 -11.19; O -0.19 -8.30 8.37; O -2.51 9.74 6.20; Ni -3.83 0.98 -11.15; Ni -1.29 9.21 -7.41; Al 0.13 3.06 -11.50; Al 3.02 -1.07 -11.46; O 3.79 -9.20 6.60; Ni 1.63 9.21 -7.42; Al -2.63 -2.15 11.45; Al -2.69 -9.01 -7.40; Al 3.03 -6.95 -9.28; Al -2.61 -6.95 -9.45; Ni -1.23 7.16 -9.58; Al 3.06 -9.00 -7.38; Ni -3.88 -2.98 -11.10; O -2.77 -8.66 8.05; Al -2.57 2.98 -11.49; Ni 1.69 7.18 -9.65; Ni -1.48 4.14 11.49; O -1.95 -7.03 9.93; Al 0.32 -5.61 11.11; Si -1.61 -8.38 9.12; Ni -4.11 9.22 -7.42; O -2.24 7.22 10.01; Ni 1.66 5.02 -11.40; Al 3.11 -4.88 -11.31; Si -3.51 -9.86 7.28; O 3.91 -6.76 10.08; Ni -4.18 7.20 -9.72; Al 0.04 6.07 11.41; Ni -0.83 -6.35 -11.23; Si 3.19 8.82 8.93; O 3.45 7.56 9.94; Al -3.06 -6.17 11.06; O -3.96 9.23 8.31; Al 2.85 6.30 11.12; Ni 1.60 -9.00 -9.42; Ni -1.25 -9.05 -9.43; Ni -3.98 5.16 -11.40; Al 0.16 9.21 -9.37; Ni 1.54 -6.84 -11.11; Al -2.89 6.17 11.39; Al -2.70 9.21 -9.44; Al 3.03 9.26 -9.43; Ni -4.14 -8.96 -9.48; Ni 4.34 -7.01 -11.20; O -1.55 -9.64 10.18; O 2.51 -10.20 9.70; Ni -1.20 9.27 -11.29; Ni 1.45 9.30 -11.25; Al -2.64 -8.89 -11.48; Al -0.13 -9.94 11.48; Ni -4.15 9.45 -11.30; Al 2.68 -9.96 11.43"}, "notes_on_the_results": {"doubts": ["A form at the interface that relaxed about 0.5 eV lower isn't counted, since in it the guest or a host's atom moved to the other element's site."]}, "run_times": ["relaxations with the learned potential PET-MAD, which propose the guest's sites, 3 runs (128 to 320 atoms): 70 to 3,185 s each on 16 vCPUs (AMD EPYC, Intel Xeon).", "r²SCAN relaxation, 3 runs (128 atoms): 140 to 326 s each on 8 vCPUs (AMD EPYC).", "r²SCAN single point, with a search for lower electronic states, in the DFT code, 2 runs (128 to 320 atoms): 41 to 183 s each on one H100.", "r²SCAN single point, with a search for lower electronic states, in the DFT code (128 atoms): 360 s on 16 vCPUs (Intel Xeon).", "PBEsol stresses of the perfect crystal, for its lattice, in the DFT code (2 atoms): 5 s on 16 vCPUs (AMD EPYC).", "PBEsol single point, with a search for lower electronic states, in the DFT code (128 atoms): 126 s on 16 vCPUs (Intel Xeon).", "PBEsol single point, with a search for lower electronic states, in the DFT code, 6 runs (128 to 320 atoms): 19 to 143 s each on one H200.", "RPBE stresses of the perfect crystal, for its lattice, in the DFT code (2 atoms): 7 s on 16 vCPUs (AMD EPYC).", "RPBE single point, with a search for lower electronic states, in the DFT code (128 atoms): 189 s on 16 vCPUs (Intel Xeon).", "RPBE single point, with a search for lower electronic states, in the DFT code (128 atoms): 23 s on one H100.", "r²SCAN relaxation, 23 runs (320 atoms): 17 to 128 s each on one H200.", "r²SCAN relaxation, 2 runs (320 atoms): 344 to 591 s each on 16 vCPUs (AMD EPYC, Intel Xeon).", "r²SCAN single point, with a search for lower electronic states, in the DFT code, 11 runs (320 atoms): 88 to 550 s each on one H200.", "r²SCAN single point, with a search for lower electronic states, in the DFT code, in which at least one calculation stopped for want of memory (320 atoms): 2,592 s on 32 vCPUs (Intel Xeon).", "RPBE single point, with a search for lower electronic states, in the DFT code, 5 runs (320 atoms): 40 to 150 s each on one H200."]}